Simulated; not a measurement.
{"defect": "a dangling bond on Si, backed by two Si and one O", "passivant": "SH", "place": "0.8 Å into the Si₀.₇₅Ge₀.₂₅ from interface 2, strained Si₀.₇₅Ge₀.₂₅(001) under SiO₂", "stack": "SiO₂ on strained Si₀.₇₅Ge₀.₂₅(001)", "series": ["one dangling bond's passivants (at H111, a dangling bond on Si, backed by two Si and one O) in a stack of SiO₂ on strained Si₀.₇₅Ge₀.₂₅(001), by the passivant", "SH on the dangling bonds in a stack of SiO₂ on strained Si₀.₇₅Ge₀.₂₅(001)", "SH, at the dangling bond that H111 leaves in a stack of SiO₂ on Si(001) (model 3), and in stacks of the same bonding, by the channel's share of Ge"], "model": "The clean cell has 208 atoms and is 10.9 × 10.9 Å in the plane. It repeats 18 Å of Si₀.₇₅Ge₀.₂₅ and 12 Å of amorphous SiO₂, with no vacuum. In the plane the Si₀.₇₅Ge₀.₂₅ has r²SCAN's lattice constant of Si (a = 5.444 Å). The alloy is ordered, but its atoms that bond to the film's anions are all Si, and so are those that bear H. Its band edges are those of a 16-atom cell of another order, which in r²SCAN lay within 0.06 eV (about 10% of the gap) of the mean of six random 64-atom ones. The film is one small, fully bonded network of about 2.2 g/cm³, which stands in for the glass. The channel's atoms with one, two and three bonds to O number 2, 5 and 2 at interface 1, and 2, 5 and 0 at interface 2. The cell has the bonds of a model of SiO₂ on Si(001). That is one of 48 networks that were annealed by switching bonds under a model of springs, with six H atoms on chosen sorts of site. The learned potential PET-MAD relaxed the lowest, and r²SCAN chose among eight for a low energy, a clean gap, a small field in the channel and a usual density. The cell was aged until 47 anneals and pushes with PET-MAD proposed nothing that r²SCAN put 0.01 eV lower. r²SCAN then relaxed its atoms and its period. A real interface has many local structures, and this is only one. The disorder of so small a cell leaves a built-in field of about 0.5 V/nm in the film, in HSE06, which shifts its levels with depth. The alloy's order has two planes of pure Si and two of half Ge in turn, which a trend with depth will follow. The three planes beside interface 2 have no Ge.", "method": "Plane-wave PAW DFT in our DFT code, with waves that fade out about a cutoff of 510 eV and end at 561, the one k-point (¼, ¼, ¼) and 0.01 eV of Gaussian smearing. The meta-GGA r²SCAN and the screened hybrid HSE06 each relaxed all the atoms, at a fixed lattice. The learned potential PET-MAD, which knows no charge, relaxed 11 starts of the bare defect and 48 with the passivant, and proposed their forms. Rough neutral single points, and then the relaxed states' orbitals, suggested which charges could be stable with the Fermi level between about -1.6 and 2.5 eV on HSE06's scale below. No charge past ±4 was tried, nor past ±2 in a cell that differs from the clean one only by an O atom or an added H. r²SCAN relaxed the likeliest forms, and any that were built by rule, with the charge +1, 0 or −1 when bare and 0 with the passivant. In each charge that the passivated one held, it also relaxed any new form among the lowest two that another learned potential found from those forms and 32 or more distortions. For the passivated defect that search had two rounds, whose starts and forms are counted together, repeats included. The second had more and other distortions, and handed up to twice as many forms to r²SCAN. HSE06 relaxed the lowest of them, and further starts. Each charge's lowest state was then solved again with a free spin and a search for lower electronic states. A charge counts only if it stays at the defect, and its periodic images are removed by this study's own solution of Komsa and Pasquarello's model for layered dielectrics. The single points are only of the charges that HSE06 holds. So small a cell can't show a shallow level. A layer's band edges are calculated apart, in the same functional on a k-mesh, and lined up by the potential at its inner atoms. They are the bulk material's, and lack a thin layer's confinement, though a monolayer's are those of the lone sheet. A crystal's have r²SCAN's shift from spin–orbit coupling, which nothing else has, and a glass's lie in the tails of its bands. No energy has vibrations or temperature.", "known_errors": "Against 10 measured activation energies of H₂'s reaction with dangling bonds and of the H's loss, with zero-point terms, HSE06 was 0.35 eV off on average (16% of their size). That missed our marks, but beat predicting no change between like cases. The others' mean misses were: HISS 0.36 eV (17%), r²SCAN 0.39 eV (18%). At the Si and Ge of a channel, its barriers counted from H₂ in the gas were on average 0.33 eV too low (21%), and its energies to free an H atom 0.48 eV too high (18%). Some of the measured barriers count from H₂ dissolved in the oxide, which could move that first error by 0.1 eV (6%) either way. Those are all in Si, SiGe, SiC or SiO₂, and no other material's, passivant's or step's energy was checked. r²SCAN's anharmonic X–H stretches were on average 2.6% from 12 measured ones, some of them on free surfaces. That failed our check, as it did no better between like cases than predicting no change. Against 10 measured levels of dangling bonds at Si and SiC under SiO₂, HSE06 was 0.58 eV off on average (28% of the gap). That failed our check, as it did no better between like cases than predicting no change. On Si its +1/0 levels were on average 0.31 eV too low (28%), and its 0/−1 levels 0.13 eV too high (12%). On SiC those of a C adatom over a second-layer C, which may not be the measured centre, were 2.01 eV too high (62%). Against 46 measured levels of main-group defects in bulk crystals, placed in the middle of such stacks' channels, HSE06 gave a value for 43, and was 0.13 eV off on average (7% of the gap). That missed our marks, but beat predicting no change between like cases. Against 24 measured levels of transition metals placed likewise, HSE06 was 0.18 eV off on average (13% of the gap). That passed our check. Against 9 measured levels in insulators, which are less surely assigned, HSE06 gave a value for 7, and was 0.54 eV off on average (8% of the insulator's calculated gap), mostly too low. That missed our marks, but beat predicting no change between like cases. Against 36 measured valence offsets at insulators, HSE06 was 0.73 eV off on average (36% of their size), mostly too low. That missed our marks, but beat predicting no change between like cases. HSE06's isotropic hyperfine couplings were a median of 22% from 9 measured ones. That missed our marks, but beat predicting no change between like cases. A 4×4 k-mesh moved r²SCAN's formation energies of seven defects by up to 0.03 eV (about 1%) in a stack on Si that is 12 Å wide, and a Si vacancy's by 0.18 eV (about 5%) in one of 11 Å. The search for forms had one round unless the method says two, and it can miss a lower one, above all in a glass. After one round, a harder search put some charge over 0.1 eV lower in r²SCAN in 18 of 70 random defects, by 0.55 eV on average (19% of those formation energies) and up to 1.3. After two, a third round did so in 8 of 50 others, by 0.47 eV on average (23% of those formation energies) and up to 1.0. A state with fewer than two unpaired electrons had our DFT code's light search for lower electronic states, and its standard one lowered none of 180 such states. In 139 defects, VASP's r²SCAN levels on the same structures differed by 0.02 eV on average (0.8% of the first layer's HSE06 gap). In 73 cases drawn at random, a wider search from another seed found a passivated form over 0.1 eV lower in r²SCAN for 21, by up to 3.44 eV (74% of its binding energy). In 69 cases, VASP's r²SCAN binding energy on the same structures differed by 0.03 eV on average (0.5%).", "notes": ["The stack was built round an H atom at this site, so a larger passivant may have less room than one that was there as the insulator grew.", "In each charge the search preferred forms in which the passivant stays as a cap on that atom. One with other bonds can be lower.", "Bare: At a level outside the gap of Si₀.₇₅Ge₀.₂₅, one of the two charges would in time give its carrier to those bands. It stays at the defect here, since this thin cell's gap is wider or its own atoms hold it.", "With the passivant: No other charge was run, as no form had an orbital at the defect that could take one in that range. This cell can't show a shallow level.", "With the passivant: The defect may have further levels in its own layer's wider gap, since a charge whose orbital lies in the bands of Si₀.₇₅Ge₀.₂₅ can't be kept on it here."], "conventions": "Edges, levels and orbitals count from each functional's own valence edge of Si₀.₇₅Ge₀.₂₅, where that layer comes nearest to the bare defect. A built-in field makes that edge vary with depth, which moves any energy that changes the charge. A binding energy is what it takes to remove the passivant, and a reaction energy is negative where passivation gives energy off. A solid element has its r²SCAN structure, a dense k-mesh, and no spin unless it's Cr, Mn, Fe, Co or Ni. An energy at an edge or at mid-gap has the Fermi level there in Si₀.₇₅Ge₀.₂₅, and each defect in its lowest held charge. Atoms keep their numbers in the clean stack, added ones follow those, and z runs across the layers. Each near atom is at its periodic image nearest the defect, so a bond may cross the cell's edge. An IAO charge is an atom's charge in our DFT code's intrinsic atomic orbitals.", "band_edges_eV": {"HSE06": {"Si₀.₇₅Ge₀.₂₅": {"valence": 0.0, "conduction": 0.91}, "amorphous SiO₂": {"valence": -4.39, "conduction": 3.08}}, "HISS": {"Si₀.₇₅Ge₀.₂₅": {"valence": 0.0, "conduction": 1.17}, "amorphous SiO₂": {"valence": -4.91, "conduction": 3.64}}, "TASK": {"Si₀.₇₅Ge₀.₂₅": {"valence": 0.0, "conduction": 0.84}, "amorphous SiO₂": {"valence": -4.13, "conduction": 4.37}}, "r²SCAN": {"Si₀.₇₅Ge₀.₂₅": {"valence": 0.0, "conduction": 0.57}, "amorphous SiO₂": {"valence": -3.77, "conduction": 2.59}}, "G₀W₀ from HSE06, in the bulk crystal, on HSE06's scale, with no like correction to the defect's levels": {"known_error": "G₀W₀'s edges aren't shown to be better than the hybrids'. It has no vertex terms or vibrations, its gap of Si is 1.41 eV, or 26% over the 1.12 measured at room temperature, and a start from r²SCAN made seven crystals' gaps 6 to 15% narrower.", "Si₀.₇₅Ge₀.₂₅": {"valence": -0.55, "conduction": 0.63}}}, "binding_energy_eV": {"against a free SH radical": {"with both in charge 0": {"HSE06": 1.4, "HISS": 1.4, "r²SCAN": 1.57}, "at the valence edge": {"HSE06": 1.08, "HISS": 0.98, "r²SCAN": 1.51}, "at mid-gap": {"HSE06": 1.4, "HISS": 1.4, "r²SCAN": 1.57}, "at the conduction edge": {"HSE06": 1.4, "HISS": 1.4, "r²SCAN": 1.57}}}, "reaction_energy_at_mid-gap_eV": {"exchanging atoms with orthorhombic S₈ and H₂ molecules": {"HSE06": -0.05, "HISS": -0.16, "r²SCAN": -0.13}, "from H₂S, giving off 1/2 H₂": {"HSE06": 0.38, "HISS": 0.33, "r²SCAN": 0.15}}, "effect on the gap of Si₀.₇₅Ge₀.₂₅": {"bare, it has a deep level in the gap; with the passivant, it is neutral across the gap": ["HSE06", "HISS", "r²SCAN"]}, "lowest_held_charges_as_the_Fermi_level_rises_through_that_gap": {"bare": {"HSE06": ["+1", "0"], "HISS": ["+1", "0"], "TASK": ["+1", "0"], "r²SCAN": ["+1", "0"]}, "passivated": {"HSE06": ["0"], "HISS": ["0"], "r²SCAN": ["0"]}}, "charge_transition_levels_eV": {"bare": {"+1/0": {"HSE06": 0.31, "HISS": 0.42, "TASK": 0.11, "r²SCAN": 0.06}, "0/−1": {"HSE06": 1.05, "HISS": 1.46, "TASK": 1.04, "r²SCAN": 0.9}}, "passivated": "No deep level was found."}, "agreement_of_the_functionals": {"spread_of_the_binding_energy_at_mid-gap": "0.17 eV, or 12% of HSE06's binding energy", "all_give_the_reaction_with_the_elements_one_sign": true, "all_give_one_effect_on_the_gap": true}, "bare_at_mid-gap_in_HSE06": [{"charge": "0", "net_spin_moment_mu_B": 1, "atoms": [{"atom": "Si1", "bonds_angstrom": {"O154": 1.634, "Si10": 2.321, "Si9": 2.327}, "bond_angles_degrees": [109.9, 110.3, 117.2], "iao_charge": 0.55, "iao_charge_in_the_clean_stack": 0.69}], "largest_move_of_a_host_atom_angstrom": {"within 5 Å": 0.39, "beyond": 0.07}, "hirshfeld_spins": {"Si1": 0.53}, "hyperfine_couplings_MHz": [{"atom": "Si1", "isotope": "Si-29", "isotropic": -474.5, "principal_values": [-604.9, -411.6, -407.0]}, {"atom": "Si22", "isotope": "Si-29", "isotropic": -43.3, "principal_values": [-53.4, -39.0, -37.5]}, {"atom": "O187", "isotope": "O-17", "isotropic": -42.9, "principal_values": [-51.1, -38.8, -38.7]}, {"atom": "Si9", "isotope": "Si-29", "isotropic": -32.5, "principal_values": [-42.6, -29.0, -25.9]}], "localised_orbitals": [{"eV": -0.06, "spin": "up", "filling": 1.0, "share_on_the_near_atoms": 0.81, "largest_shares": {"Si1": 0.41, "Si9": 0.08, "Si10": 0.07, "O154": 0.06}}], "included_correction_for_periodic_images_eV": 0.0}], "passivated_in_HSE06": [{"charge": "0", "net_spin_moment_mu_B": 0, "atoms": [{"atom": "S209", "bonds_angstrom": {"H210": 1.339, "Si1": 2.103}, "bond_angles_degrees": [84.4], "iao_charge": -0.26}, {"atom": "H210", "bonds_angstrom": {"S209": 1.339}, "iao_charge": 0.09}, {"atom": "Si1", "bonds_angstrom": {"O154": 1.636, "S209": 2.103, "Si10": 2.317, "Si9": 2.324}, "bond_angles_degrees": [88.9, 102.3, 107.9, 114.0, 121.3, 121.8], "iao_charge": 0.74, "iao_charge_in_the_clean_stack": 0.69}], "new_bonds_angstrom": {"Si1–S209": 2.1, "S209–H210": 1.34}, "largest_move_of_a_host_atom_angstrom": {"within 5 Å": 0.44, "beyond": 0.16}, "included_correction_for_periodic_images_eV": 0.0, "near_atoms_angstrom": {"S209": [0.58, 0.54, -0.36], "H210": [-0.74, 0.51, -0.6], "Si1": [0.16, -1.05, 0.96], "O154": [-0.59, -2.12, -0.01], "Si9": [-1.05, 0.44, 2.28], "O156": [-1.75, 2.4, -0.33], "O189": [-2.03, -1.15, -2.06], "Si6": [-2.51, 1.69, 0.92], "Si129": [-1.41, -2.5, -1.36], "O187": [3.11, 0.75, -0.46], "O207": [0.08, 2.44, -2.33], "O178": [1.85, 0.47, -2.9], "Si10": [1.85, -2.16, 2.1], "O184": [-3.59, 0.59, 0.33], "Si142": [0.55, 1.3, -3.38], "Si139": [-0.96, 3.29, -1.43], "O162": [-0.69, 0.33, -3.74], "Si133": [3.23, 0.51, -2.07], "Si136": [-2.2, -0.08, -3.29], "Si2": [3.47, 1.95, 0.63], "O165": [-2.96, 1.33, -2.95]}}], "hydrogen's_vibrations_in_r²SCAN": {"charge": "0", "stretches_with_only_that_bond's_atoms_moving_per_cm": [{"bond": "S209–H210", "length_angstrom": 1.342, "with_H": {"harmonic": 2671, "anharmonic_fundamental": 2574}, "with_D": {"harmonic": 1918, "anharmonic_fundamental": 1868}}]}, "higher_forms_with_the_passivant": {"charge 0": {"r²SCAN": [{"eV_higher": 0.05, "net_spin_moment_mu_B": 0, "new_bonds_angstrom": {"Si1–S209": 2.07, "S209–H210": 1.34}}, {"eV_higher": 0.09, "net_spin_moment_mu_B": 0, "new_bonds_angstrom": {"Si1–S209": 2.08, "S209–H210": 1.34}}, {"eV_higher": 0.2, "net_spin_moment_mu_B": 0, "new_bonds_angstrom": {"Si1–S209": 2.11, "S209–H210": 1.34}}]}}, "run_times": ["r²SCAN relaxation in our DFT code, 11 runs (207 to 208 atoms): 37 to 151 s each on 16 vCPUs (AMD EPYC).", "search of the defect's forms with the learned potential PET-MAD, 3 runs (207 to 209 atoms): 125 to 432 s each on 16 vCPUs (AMD EPYC).", "r²SCAN single point with a search for lower states in our DFT code, 4 runs (207 to 208 atoms): 79 to 110 s each on 16 vCPUs (AMD EPYC).", "r²SCAN rough single points on the proposed forms in our DFT code, 5 runs (207 to 209 atoms): 13 to 106 s each on 16 vCPUs (AMD EPYC, AMD EPYC 9755, Intel Xeon).", "HSE06 relaxation in our DFT code, 4 runs (207 to 208 atoms): 206 to 392 s each on 16 vCPUs (AMD EPYC).", "HSE06 single point with a search for lower states in our DFT code, 2 runs (208 to 209 atoms): 30 to 34 s each on one H100.", "HSE06 relaxation in our DFT code (207 atoms): 24 s on one H200.", "HSE06 single point with a search for lower states in our DFT code, 3 runs (207 atoms): 31 to 36 s each on one H200.", "HISS single point with a search for lower states in our DFT code, 4 runs (207 to 208 atoms): 46 to 58 s each on one H200.", "TASK single point with a search for lower states in our DFT code, 4 runs (207 to 208 atoms): 87 to 117 s each on 16 vCPUs (AMD EPYC).", "r²SCAN relaxation in our DFT code, 7 runs (209 atoms): 11 to 16 s each on one H100.", "relaxations with a learned potential, and not DFT, 2 runs (209 atoms): 6 to 8 s each on one shared H100.", "r²SCAN single point with a search for lower states in our DFT code (209 atoms): 11 s on one H100.", "HSE06 relaxation in our DFT code (209 atoms): 16 s on one H100.", "HISS single point with a search for lower states in our DFT code (209 atoms): 68 s on one H100.", "r²SCAN displacements of hydrogen in our DFT code (209 atoms): 247 s on 16 vCPUs (AMD EPYC 9755)."]}